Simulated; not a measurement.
{"formula": "Mn2Co2Pd2GaAl", "space_group": "P-4m2", "property": "Bader charges", "method": {"name": "r²SCAN, with Bader's analysis of the density", "program": "our DFT code", "known_error": "In our tests on over 100 crystals, our DFT code's and VASP's mean charges of an element differed by 0.01 e in the median, and by about 0.3 e at most, in perchlorates, where our DFT code's match a calculation with all the electrons."}, "notes": ["A Bader charge is not an oxidation state: in a salt it's usually smaller, and in an alloy it also counts how the atoms share the space.", "Our own script averages the atoms' charges, and gives any maximum of the density on a bond between two like atoms of a non-metal or metalloid to those atoms.", "Electrons between the atoms, as in an electride, count as an atom's unless the density has a maximum there.", "The remaining notes are on the crystal's structure and ground state.", "r²SCAN puts the magnetic metals Cr, Fe and Co too low in energy beside many of their compounds, so one that has been made can seem unstable, most of all where that element is among its competing phases.", "r²SCAN can give a metal moments that are too large, or that the real one lacks, and can choose the wrong order."], "structure": {"cell": {"a": 4.217, "c": 5.951}, "sites": [["Mn", "1a", 0, 0, 0], ["Mn", "1c", 0.5, 0.5, 0.5], ["Co", "2g", 0, 0.5, 0.2497], ["Pd", "2g", 0, 0.5, 0.7478], ["Ga", "1b", 0.5, 0.5, 0], ["Al", "1d", 0, 0, 0.5]], "relaxed_in": "r²SCAN", "starting_structure": "a calculated one from the Open Quantum Materials Database"}, "values": {"mean_charges_e": {"Mn": 0.7, "Co": -0.41, "Pd": -1.32, "Ga": 0.32, "Al": 1.75}, "mean_basin_volumes_Å3": {"Mn": 10.7, "Co": 13.8, "Pd": 18.9, "Ga": 12.4, "Al": 6.6}}, "ground_state": {"method": "r²SCAN", "program": "our DFT code", "energy_above_hull_meV_per_atom": 18, "magnetic_order": "ferromagnetic"}, "run_times": {"this_property": ["Our DFT code, r²SCAN single point with Bader charges (8 atoms, 810 k-points, spin-polarised): 2.1 min on 4 vCPUs (AMD EPYC)."]}}